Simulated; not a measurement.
{"formula": "TaOBr2Cl", "space_group": "C2/m", "property": "spin–orbit splittings at the band edges", "method": {"name": "r²SCAN with spin–orbit coupling", "program": "dft", "known_error": "In our tests on 11 semiconductors with no atom heavier than tellurium, r²SCAN's split-off energies were typically 5% under the measured ones (in Carrier and Wei, arXiv:cond-mat/0403409), while its gaps are usually too narrow, and its spin splittings have had only one test against measurement (Sakano et al., arXiv:1205.3005)."}, "notes": ["The bands, and so the gap, were made self-consistent with spin–orbit coupling, with no atom moved.", "The crystal has an inversion, which with time reversal keeps every level twofold, so no band's spins are split.", "The remaining notes are on the crystal's structure and ground state.", "The gap of a halide in r²SCAN+rVV10 is typically 25 to 35% too narrow, by our tests."], "values": {"r²SCAN_gap_without_the_coupling_eV": 2.7, "r²SCAN_gap_with_the_coupling_eV": 2.62, "valence_top_at": "Γ", "conduction_bottom_at": "Γ", "valence_spin_splitting_meV": 0, "valence_spin_splitting_coefficient_α_eV_Å": 0, "conduction_spin_splitting_meV": 0, "conduction_spin_splitting_coefficient_α_eV_Å": 0}, "structure": {"cell": {"a": 12.992, "b": 3.805, "c": 11.246, "beta": 117.29}, "sites": [["Ta", "4i", 0.1217, 0, 0.1972], ["O", "4i", 0.3916, 0, 0.8225], ["Br", "4i", 0.1106, 0, 0.9515], ["Br", "4i", 0.0993, 0, 0.4001], ["Cl", "4i", 0.3186, 0, 0.2861]], "relaxed_in": "r²SCAN+rVV10", "starting_structure": "a calculated one from the Open Quantum Materials Database"}, "ground_state": {"method": "r²SCAN+rVV10", "program": "dft", "energy_above_hull_meV_per_atom": 2, "magnetic_order": "none"}, "notes_on_the_results": {"notes": ["Without the coupling, neither edge is a threefold level that lies clear of the other bands, so no split-off energy is given."]}, "run_times": {"this_property": ["r²SCAN single point, 2 runs (10 atoms): 8 s (36 k-points) and 21 s (160 k-points) on 4 vCPUs (Intel Xeon).", "r²SCAN single point with band energies (10 atoms, 36 k-points, bands at 98 k-points): 11 s on 16 vCPUs (Intel Xeon).", "r²SCAN single point with band energies (10 atoms, 36 k-points, bands at 20 k-points): 10 s on 4 vCPUs (Intel Xeon).", "r²SCAN+SOC single point with band energies (10 atoms, 36 k-points, with a search for the band edges over many further k-points): 9 s on 16 vCPUs (Intel Xeon).", "Together these used 7.9 vCPU-minutes."]}}